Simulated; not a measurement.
{"material": "amorphous SiO₂/largely crystalline HfO₂ with an oxide layer of 50% Dy and 50% Zr, at 10.9×10¹⁴ cations/cm²", "family": "thinner and thicker dipole layers between amorphous silica and largely crystalline hafnia", "design": {"dopant": "Dy", "codopant": "Zr", "share": 50, "cations": 12}, "added_cations_1e14_per_cm2": {"Dy": 5.44, "Zr": 5.44}, "method": "Learned potentials made this structure. NEP89 quenched the two films, and PET-MAD relaxed them, and then, with every mass set to 25 u, melted the middle of the stack at 5000 K, held it at 3200 K for 4.5 ps, cooled it to 1400 K in 9 ps and then to 100 K, and relaxed it. r²SCAN in our DFT code at 500 eV (PAW, Γ point, dipole correction) then relaxed it for up to 12 steps, towards 0.12 eV/Å. Atoms tagged 0 stayed where the potentials put them, and those tagged 2 moved as one body. The undoped stacks' and crystalline oxides' values were calculated beforehand in our DFT code, with the same PAW files. A threshold shift is the vacuum step of a blank, which is the same stack with a layer of HfO₂, less this stack's. The learned potential is poor for open 4f shells, so it melted Y in place of Dy, and only the DFT relaxation tells the two apart. There Dy is trivalent, with its 4f electrons held in the core, so their levels are left out of the gap. The blank's layer has as many cations as this one. What HSE06 adds to the blank is taken from a blank with eight. No cell was tested for whether bonds still join the silica to the hafnia.", "check_against_measurements": "At this dose the method failed its check. With La, Al and Y, mean shifts from the blank were 0.37 V off, where predicting no shift gives 0.29, though the three came out in the measured order. From the stack with no layer, which wasn't the check's zero, they were 0.20 V off. The measured values were interpolated or scaled from other doses, and the other elements and quantities are unchecked at this one. Measured with Dy alone, in other stacks: about −0.25 V from a 1 nm cap, of which an unknown share reached the interface (Van Elshocht et al., Journal of Vacuum Science and Technology B 27, 209, 2009). No measured shift was compared for Zr.", "limits": "There is no silicon channel, gate metal or fixed charge, and the layer was put at the interface by hand. The potentials have no explicit long-range electrostatics. PET-MAD's energies favour large dipoles more than r²SCAN's do, so it probably exaggerates differences between layers. The slab's free faces can set its gap. The melt's height is fixed by an assumed volume for each oxide, which the added thickness mostly repeats.", "note": "This is one small glass. Its step scatters from glass to glass by 0.6 to 1.2 V, depending on the layer, so only the mean of many is a prediction. A state's shares are as our DFT code divides it among the atoms, and another division would give other shares.", "caution": "Some of these results are doubtful; see the notes after them.", "zero_of_the_shifts": "The blank only adds HfO₂ to HfO₂, which should shift nothing, yet its vacuum step lies 0.41 ± 0.05 V from that of the stack with no layer, for an unknown cause. So the zero of these shifts is unsure by about that much, and those from the blank were mostly more negative than the measured ones. This layer's mean shift is negative from the blank and positive from the stack with no layer, so the calculation doesn't show which way it moves a threshold.", "threshold_shift_of_all_cells_V": {"mean": -0.297, "standard_error": 0.068, "cells": 128, "mean_from_the_stack_with_no_layer": 0.113}, "r2SCAN": {"vacuum_step_hafnia_less_silica_eV": -0.645, "slab_gap_eV": 4.055, "highest_filled_state_shares": {"O": 0.95, "Si": 0.01, "Hf": 0.02, "Zr": 0.02, "Dy": 0.0}, "lowest_empty_state_shares": {"O": 0.4, "Si": 0.0, "Hf": 0.58, "Zr": 0.02, "Dy": 0.0}, "threshold_shift_V": -1.634, "largest_force_left_eV_per_angstrom": 0.229, "dopants": {"Dy": {"effective_coordination_number": 4.89, "oxygen_bond_angstrom": 2.235, "share_of_its_oxygens_on_Si": 0.36, "share_of_its_oxygens_on_Hf": 0.52}, "Zr": {"effective_coordination_number": 5.81, "oxygen_bond_angstrom": 2.111, "share_of_its_oxygens_on_Si": 0.27, "share_of_its_oxygens_on_Hf": 0.7}}, "Si_O_Si_bridges": 41, "oxygens_on_one_Si": 14, "O_O_bonds": 0}, "structure_from_the_learned_potentials": {"cell_angstrom": [10.5, 10.5, 31.0], "elements": "O O O Si O O Si O O Si Si Si O O Si Si O Si O Si O Si Si Si O O Si O Si O O O Si Si O O Si O O Si O O Si O O O O O O O O O O Si O Si Si O O Si O O O O O O O O Si O O O O Hf Hf O O O O O O O O Hf Hf O O Hf O O O Hf O O O O Hf Hf O O O O Hf O Hf O O O Hf O Hf Hf O O O O O Hf Hf Hf O O O Hf Hf O O Hf O Hf O O O Hf O Hf O O O O Hf O Hf O O O O O O Zr O O O Dy O O O O O O Dy O Dy Dy Zr Zr Dy Zr O Zr O O O Zr O O Dy", "tags": "011011110011110001000010000011011101011110111101000011001110011110001010212112212221211212111111112222111222212212111221122122111222221121122211111111111111111111111111111111111", "positions_angstrom": [[9.99, 1.163, 5.55], [6.983, 0.854, 11.082], [5.581, 1.35, 13.082], [6.334, 0.602, 7.34], [10.306, 8.323, 9.522], [8.009, 10.414, 13.314], [7.781, 4.089, 12.285], [1.494, 9.093, 11.4], [8.33, 4.993, 8.042], [7.31, 4.896, 9.307], [0.207, 1.593, 9.394], [4.427, 8.398, 10.088], [8.1, 9.018, 10.415], [0.914, 2.787, 10.255], [10.016, 8.405, 7.931], [2.273, 7.023, 7.16], [2.165, 5.665, 6.262], [7.136, 7.786, 10.939], [5.89, 4.426, 8.626], [10.462, 2.546, 6.339], [2.137, 4.033, 8.331], [7.879, 7.685, 6.117], [2.739, 5.218, 14.914], [8.198, 4.75, 6.426], [9.816, 9.944, 7.43], [5.176, 10.099, 6.788], [4.969, 8.501, 7.01], [7.59, 0.715, 6.321], [5.45, 5.195, 13.969], [7.138, 6.456, 9.97], [8.616, 7.689, 7.554], [5.609, 4.015, 15.158], [2.37, 3.431, 9.805], [0.308, 8.045, 11.07], [2.608, 6.528, 8.685], [7.791, 4.044, 10.61], [9.007, 10.452, 6.105], [8.943, 4.887, 13.055], [3.638, 2.47, 9.798], [7.944, 0.065, 10.013], [3.629, 9.838, 10.081], [3.49, 7.952, 6.565], [7.175, 1.134, 12.738], [9.897, 8.163, 12.375], [9.286, 0.961, 9.911], [5.889, 6.59, 14.521], [8.546, 9.016, 5.353], [7.418, 7.49, 12.485], [6.987, 0.029, 8.705], [0.841, 7.789, 7.209], [8.214, 6.169, 5.583], [1.482, 3.083, 5.978], [5.717, 8.615, 11.001], [6.76, 3.382, 16.139], [6.249, 7.796, 6.272], [5.566, 3.624, 7.227], [2.451, 6.244, 10.28], [8.402, 5.731, 18.122], [1.305, 0.401, 9.53], [2.477, 4.132, 6.746], [10.492, 2.224, 7.922], [6.278, 4.615, 12.686], [8.234, 3.934, 15.763], [1.018, 6.592, 10.92], [3.621, 7.226, 10.826], [5.664, 2.043, 7.54], [4.088, 3.887, 6.599], [4.992, 8.235, 8.599], [2.184, 10.377, 10.796], [6.736, 4.058, 6.179], [2.732, 4.726, 10.711], [9.41, 3.754, 5.996], [3.586, 0.367, 23.633], [1.076, 2.056, 20.264], [2.174, 5.624, 24.118], [2.425, 9.117, 21.968], [3.533, 0.748, 16.042], [8.795, 2.125, 25.598], [8.796, 9.121, 25.599], [10.128, 9.105, 21.663], [1.059, 0.374, 23.833], [6.31, 3.875, 23.833], [0.737, 9.125, 25.645], [10.239, 0.364, 17.693], [10.09, 0.373, 25.225], [7.081, 8.986, 15.325], [0.02, 4.254, 16.689], [2.175, 9.124, 24.118], [9.51, 10.262, 15.955], [8.796, 5.625, 25.6], [3.718, 4.483, 17.941], [8.997, 3.927, 21.531], [4.96, 0.839, 19.713], [10.345, 3.855, 19.629], [7.705, 5.582, 22.016], [2.317, 7.391, 20.029], [8.796, 7.329, 21.482], [8.914, 3.783, 17.945], [8.838, 7.368, 23.641], [3.545, 9.122, 25.591], [8.838, 0.369, 23.642], [0.736, 2.125, 25.646], [3.732, 7.502, 21.498], [4.894, 9.122, 21.228], [3.496, 6.498, 18.19], [6.311, 0.376, 23.833], [3.585, 3.871, 23.635], [1.057, 3.874, 23.83], [4.838, 7.374, 25.22], [4.692, 6.538, 20.014], [7.426, 9.125, 24.126], [2.173, 2.125, 24.118], [7.68, 9.127, 21.948], [5.984, 2.124, 25.646], [5.283, 4.054, 20.333], [7.632, 2.223, 22.045], [7.584, 0.643, 20.106], [4.838, 0.373, 25.218], [10.09, 3.873, 25.224], [3.704, 3.742, 21.513], [4.926, 2.073, 21.908], [1.06, 7.373, 23.832], [6.311, 7.375, 23.835], [6.337, 2.255, 20.433], [4.838, 3.874, 25.219], [5.985, 5.623, 25.647], [2.634, 5.584, 21.905], [8.955, 0.362, 21.529], [10.299, 0.416, 19.868], [7.425, 2.125, 24.125], [3.543, 2.122, 25.588], [3.545, 5.625, 25.59], [0.738, 5.623, 25.645], [10.09, 7.373, 25.224], [8.455, 9.439, 18.137], [1.098, 5.617, 20.276], [3.587, 7.37, 23.633], [6.444, 1.793, 15.87], [10.224, 5.567, 21.729], [8.835, 3.872, 23.642], [7.425, 5.625, 24.127], [5.985, 9.126, 25.646], [3.827, 0.354, 21.463], [2.762, 0.868, 11.906], [2.286, 3.778, 20.032], [9.299, 7.053, 15.319], [3.839, 5.019, 13.687], [2.381, 0.287, 19.994], [0.744, 9.135, 18.152], [6.48, 5.555, 19.159], [8.734, 1.737, 17.665], [7.938, 2.55, 12.802], [3.282, 6.344, 15.956], [6.567, 9.301, 19.64], [5.632, 6.536, 17.648], [7.414, 7.271, 19.971], [6.676, 3.734, 17.718], [10.23, 7.277, 19.876], [2.402, 2.074, 21.918], [1.224, 5.467, 14.398], [5.243, 7.938, 16.062], [7.8, 3.741, 19.895], [9.537, 7.576, 17.7], [4.26, 2.131, 14.793], [1.001, 9.074, 20.218], [8.487, 8.452, 13.826], [3.68, 0.005, 17.966], [9.806, 5.172, 14.873], [2.676, 3.681, 15.582], [7.499, 0.037, 16.529], [1.253, 1.87, 18.093], [1.488, 5.761, 18.253], [5.858, 9.826, 17.557], [1.937, 3.817, 17.549], [10.152, 2.165, 21.69], [3.609, 8.408, 17.612], [4.694, 1.182, 11.002]]}, "structure_after_r2SCAN": {"cell_angstrom": [10.5, 10.5, 31.0], "elements": "O O O Si O O Si O O Si Si Si O O Si Si O Si O Si O Si Si Si O O Si O Si O O O Si Si O O Si O O Si O O Si O O O O O O O O O O Si O Si Si O O Si O O O O O O O O Si O O O O Hf Hf O O O O O O O O Hf Hf O O Hf O O O Hf O O O O Hf Hf O O O O Hf O Hf O O O Hf O Hf Hf O O O O O Hf Hf Hf O O O Hf Hf O O Hf O Hf O O O Hf O Hf O O O O Hf O Hf O O O O O O Zr O O O Dy O O O O O O Dy O Dy Dy Zr Zr Dy Zr O Zr O O O Zr O O Dy", "tags": "011011110011110001000010000011011101011110111101000011001110011110001010212112212221211212111111112222111222212212111221122122111222221121122211111111111111111111111111111111111", "positions_angstrom": [[9.99, 1.163, 5.55], [7.117, 0.591, 11.126], [5.488, 1.223, 12.802], [6.334, 0.602, 7.34], [10.414, 8.433, 9.494], [7.67, 10.286, 13.671], [7.611, 3.804, 12.074], [1.605, 9.184, 11.403], [8.33, 4.993, 8.042], [7.31, 4.896, 9.307], [0.246, 1.583, 9.387], [4.499, 8.399, 10.114], [8.142, 8.864, 10.261], [0.882, 2.807, 10.266], [10.016, 8.405, 7.931], [2.273, 7.023, 7.16], [2.165, 5.665, 6.262], [7.201, 7.705, 10.968], [5.89, 4.426, 8.626], [10.462, 2.546, 6.339], [2.137, 4.033, 8.331], [7.879, 7.685, 6.117], [2.428, 4.678, 14.445], [8.198, 4.75, 6.426], [9.816, 9.944, 7.43], [5.176, 10.099, 6.788], [4.969, 8.501, 7.01], [7.59, 0.715, 6.321], [5.097, 4.68, 13.499], [7.143, 6.369, 10.009], [8.616, 7.689, 7.554], [5.283, 3.567, 14.725], [2.337, 3.466, 9.816], [0.394, 8.162, 11.045], [2.608, 6.528, 8.685], [7.781, 3.816, 10.428], [9.007, 10.452, 6.105], [8.638, 4.754, 12.824], [3.6, 2.506, 9.782], [8.028, -0.069, 9.966], [3.747, 9.877, 10.095], [3.49, 7.952, 6.565], [7.088, 0.944, 12.764], [9.96, 8.33, 12.31], [9.361, 0.848, 9.872], [5.428, 6.152, 13.867], [8.546, 9.016, 5.353], [7.566, 7.39, 12.461], [6.987, 0.029, 8.705], [0.841, 7.789, 7.209], [8.214, 6.169, 5.583], [1.482, 3.083, 5.978], [5.791, 8.544, 11.023], [6.403, 2.878, 15.689], [6.249, 7.796, 6.272], [5.566, 3.624, 7.227], [2.454, 6.288, 10.279], [8.135, 5.063, 17.618], [1.434, 0.477, 9.541], [2.477, 4.132, 6.746], [10.492, 2.224, 7.922], [6.005, 4.106, 12.254], [7.9, 3.43, 15.356], [1.04, 6.683, 10.923], [3.632, 7.259, 10.823], [5.664, 2.043, 7.54], [4.088, 3.887, 6.599], [4.992, 8.235, 8.599], [2.319, 10.456, 10.808], [6.736, 4.058, 6.179], [2.684, 4.767, 10.695], [9.41, 3.754, 5.996], [3.332, -0.252, 23.077], [0.816, 1.43, 19.747], [1.92, 5.005, 23.562], [2.181, 8.502, 21.421], [3.156, 0.281, 15.478], [8.54, 1.506, 25.041], [8.542, 8.502, 25.042], [9.873, 8.505, 21.124], [0.804, -0.245, 23.276], [6.056, 3.256, 23.277], [0.483, 8.506, 25.088], [9.984, -0.281, 17.192], [9.836, -0.246, 24.669], [7.039, 8.232, 15.129], [-0.228, 3.582, 16.244], [1.921, 8.505, 23.562], [9.428, 9.549, 15.397], [8.541, 5.006, 25.044], [3.493, 3.933, 17.436], [8.755, 3.307, 20.99], [4.678, 0.271, 19.15], [10.102, 3.239, 19.127], [7.428, 4.998, 21.414], [2.102, 6.788, 19.476], [8.539, 6.736, 20.93], [8.639, 3.146, 17.452], [8.584, 6.749, 23.084], [3.29, 8.503, 25.035], [8.584, -0.25, 23.086], [0.482, 1.506, 25.09], [3.508, 6.904, 20.941], [4.647, 8.535, 20.659], [3.227, 5.947, 17.634], [6.056, -0.243, 23.276], [3.331, 3.252, 23.078], [0.803, 3.255, 23.274], [4.584, 6.755, 24.663], [4.51, 5.997, 19.466], [7.172, 8.506, 23.569], [1.919, 1.506, 23.561], [7.415, 8.503, 21.394], [5.73, 1.505, 25.09], [5.046, 3.489, 19.855], [7.37, 1.615, 21.496], [7.293, 0.036, 19.58], [4.583, -0.246, 24.662], [9.836, 3.254, 24.668], [3.453, 3.122, 20.971], [4.668, 1.457, 21.365], [0.806, 6.754, 23.276], [6.057, 6.756, 23.278], [6.069, 1.662, 19.889], [4.584, 3.255, 24.663], [5.731, 5.004, 25.091], [2.397, 4.974, 21.339], [8.679, -0.254, 20.982], [10.031, -0.192, 19.348], [7.171, 1.506, 23.568], [3.289, 1.503, 25.032], [3.291, 5.006, 25.033], [0.484, 5.004, 25.088], [9.836, 6.754, 24.668], [8.2, 9.001, 17.608], [0.854, 5.007, 19.766], [3.333, 6.751, 23.077], [6.103, 1.308, 15.421], [9.983, 4.933, 21.218], [8.581, 3.253, 23.086], [7.171, 5.006, 23.57], [5.73, 8.507, 25.09], [3.572, -0.254, 20.905], [2.957, 0.939, 11.913], [2.049, 3.132, 19.479], [9.3, 6.58, 15.128], [3.506, 4.376, 13.218], [2.123, -0.334, 19.443], [0.448, 8.5, 17.662], [6.215, 4.958, 18.613], [8.467, 1.111, 17.012], [7.917, 2.331, 12.717], [2.999, 5.796, 15.469], [6.264, 8.741, 19.024], [5.406, 5.966, 17.088], [7.295, 6.771, 19.28], [6.334, 3.153, 17.286], [10.022, 6.65, 19.401], [2.145, 1.446, 21.375], [0.932, 4.948, 13.916], [5.038, 7.409, 15.536], [7.565, 3.087, 19.362], [9.096, 7.021, 17.366], [3.741, 1.662, 14.137], [0.77, 8.464, 19.696], [8.71, 8.21, 13.908], [3.413, -0.504, 17.38], [9.579, 4.691, 14.591], [2.33, 3.159, 15.124], [7.218, -0.397, 15.952], [0.989, 1.236, 17.59], [1.25, 5.144, 17.749], [5.583, 9.399, 16.944], [1.704, 3.211, 17.105], [9.893, 1.545, 21.167], [3.424, 7.878, 17.108], [4.909, 1.237, 10.72]]}, "notes_on_the_results": {"known_limit": "Where our DFT code holds a lanthanide's 4f shell in the core, it uses pslibrary's PAW files with an added f projector. That projector was set by agreement with VASP, so a repeat in VASP isn't wholly independent. "}, "run_times": ["melt and quench of 2 cells with the learned potential PET-MAD, 64 runs (177 atoms): 2,281 to 5,021 s each on 4 vCPUs (AMD EPYC, Intel Xeon).", "r²SCAN relaxation in our DFT code, 128 runs (177 atoms): 111 to 1,542 s each on 16 vCPUs (AMD EPYC, Intel Xeon).", "HSE06 single point in our DFT code, 4 runs (177 atoms): 526 to 774 s each on 16 vCPUs (AMD EPYC)."]}